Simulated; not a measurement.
{"material": "Ni(111) on SnO₂-ended BaSnO₃(001) (cubic perovskite structure)", "family": "metal films on oxides and halides", "design": {"metal": "Ni(111)", "substrate": "BaSnO3(001):SnO2"}, "interface": "Ni(111) on SnO₂-ended BaSnO₃(001) (cubic perovskite structure)", "metal_structure": "fcc", "model": "A clean film on a clean face, at 0 K. It is strained to a common cell with at least six of its atoms to a layer, and never to a smaller one or a multiple of that, even where the two lattices match, so it usually meets the face at many different sites. The work of adhesion is the work to part them, or twice the metal's surface energy if that is less. The contact angle follows from it by the Young–Dupré equation.", "method": "r²SCAN+rVV10 with PAW at 450 eV, in the DFT code. The learned potential PET-MAD searched for the face's reconstruction and the film's placing, and DFT relaxed the lowest that it found, with the ceramic's lower half held and the film's outer layers rigid. There is no dipole correction. Each material's crystal and surface energy, and an insulator's band edges, were calculated once beforehand, and aren't among this design's timed runs.", "check_against_measurements": {"summary": "The work of adhesion was compared with published wetting, mostly read at second hand (Harding 1970, Ogino 1973, Li 1992, Gladkikh 2015, and others). Nearly all is of liquid drops, whose works were divided by 0.78, the median ratio of the liquids' measured tensions to the calculated surface energies. On 46 pairs, changes were 0.73 J/m² off, against 0.84 for predicting none, but changes of substrate alone were no better than predicting none, and Fe, Co and Ni on silica came out about 1 J/m² too low. So the least change is supported only for a change of metal. A single contact angle, fitted to all pairs, does better, at 0.60. Pairs that reacted in the laboratory were left out, though some are allowed here, such as Ti on MgO. The angle was not scored, and the height and the barrier are unchecked. Three pairs that were found later, on Y₂O₃ and BaTiO₃, were missed by 0.4 to 0.6 J/m², and leave those figures nearly as they are. Only 16 of the listed crystals were compared, so the rest are unchecked, as are films of Sb, Bi and compounds.", "properties": {"work of adhesion": {"bar": "missed, with an error in a change of 0.73 J/m² where at most 0.45 was allowed, and 73% of signs right where 80% were needed", "least_change_taken_as_resolved": "0.8 J/m²"}}, "failed": {"a work of adhesion's change between two substrates": "an error in a change of 0.68 J/m², against a bar of 0.45 and 0.60 for predicting no change"}}, "warnings": ["A barrier below about 1 eV may be no barrier at all, since r²SCAN's Fermi level stops near its own conduction edge, which lies up to 0.8 eV below HSE06's.", "The pair was screened for reactions by a potential with no spin, which can miss this metal's."], "work_of_adhesion_J_per_m2": 1.92, "work_to_part_J_per_m2": 1.92, "work_to_part_before_sides_relax_J_per_m2": 2.36, "work_to_part_by_PET_MAD_J_per_m2": 1.59, "given_back_as_sides_relax_J_per_m2": {"film": 0.22, "ceramic": 0.23}, "contact_angle_degrees": 103, "metal_surface_energy_J_per_m2": 2.47, "ceramic_surface_energy_mean_of_both_faces_J_per_m2": 1.4, "first_layer_above_highest_ceramic_atom_angstrom": 2.04, "first_layer_to_nearest_ceramic_atom": {"Ni–Ba": {"least_angstrom": 4.24, "mean_angstrom": 4.61, "film_atoms": 20, "film_atoms_near_the_least": 10, "near_means_within_angstrom": 0.35}, "Ni–O": {"least_angstrom": 2.08, "mean_angstrom": 2.51, "film_atoms": 20, "film_atoms_near_the_least": 10, "near_means_within_angstrom": 0.35}, "Ni–Sn": {"least_angstrom": 2.47, "mean_angstrom": 2.81, "film_atoms": 20, "film_atoms_near_the_least": 13, "near_means_within_angstrom": 0.35}}, "in_the_top_angstrom_of_a_cell_of_the_bare_face": "2 O and 1 Sn", "area_angstrom2": 101.8, "film_principal_strains": [0.0424, -0.0618], "angle_as_laid_between_film_shortest_in_plane_bond_and_face_shortest_repeat_degrees": 14.0, "k_mesh": [3, 3, 1], "electron_barrier_with_HSE06_edges_eV": 0.01, "ceramic_HSE06_gap_on_its_mesh_eV": 2.64, "barrier_range_over_the_middle_atoms_eV": 0.66, "barrier_definition": "The bulk's HSE06 conduction edge, lined up on the electrostatic potential at the slab's middle atoms, less the slab's r²SCAN+rVV10 Fermi level. The range is the span of those atoms' line-ups. That span is between single sites of a thin, relaxed slab, and isn't the mean's error. In 173 test designs the innermost atoms alone moved the mean by at most about 0.25 eV.", "bulk_HSE06_and_r2SCAN_edges_seconds_on_16_CPUs": 5, "structure_relaxed_by_PET_MAD": {"cell_angstrom": [[4.118, 8.237, 0.0], [-8.237, 8.237, 0.0], [0.0, 0.0, 25.419]], "elements": ["Ba", "Ba", "Ba", "Ba", "Ba", "Ba", "O", "O", "O", "O", "O", "O", "Sn", "Sn", "Sn", "Sn", "Sn", "Sn", "O", "O", "O", "O", "O", "O", "O", "O", "O", "O", "O", "O", "Ba", "Ba", "Ba", "Ba", "Ba", "Ba", "O", "O", "O", "O", "O", "O", "Sn", "Sn", "Sn", "Sn", "Sn", "Sn", "O", "O", "O", "O", "O", "O", "O", "O", "O", "O", "O", "O", "Ni", "Ni", "Ni", "Ni", "Ni", "Ni", "Ni", "Ni", "Ni", "Ni", "Ni", "Ni", "Ni", "Ni", "Ni", "Ni", "Ni", "Ni", "Ni", "Ni", "Ni", "Ni", "Ni", "Ni", "Ni", "Ni", "Ni", "Ni", "Ni", "Ni", "Ni", "Ni", "Ni", "Ni", "Ni", "Ni", "Ni", "Ni", "Ni", "Ni", "Ni", "Ni", "Ni", "Ni", "Ni", "Ni", "Ni", "Ni", "Ni", "Ni", "Ni", "Ni", "Ni", "Ni", "Ni", "Ni", "Ni", "Ni", "Ni", "Ni", "Ni", "Ni", "Ni", "Ni", "Ni", "Ni", "Ni", "Ni", "Ni", "Ni", "Ni", "Ni", "Ni", "Ni", "Ni", "Ni", "Ni", "Ni", "Ni", "Ni"], "positions_angstrom": [[0.0, 12.355, 5.596], [-4.118, 8.236, 5.596], [-4.118, 12.355, 5.596], [-4.118, 16.473, 5.596], [0.0, 4.118, 5.596], [0.0, 8.236, 5.596], [-2.059, 6.178, 5.5], [-2.059, 10.296, 5.5], [-6.177, 6.178, 5.5], [-6.177, 10.296, 5.5], [2.059, 6.178, 5.5], [-2.059, 2.06, 5.5], [-2.059, 6.177, 7.538], [-2.059, 10.296, 7.538], [-6.178, 6.177, 7.538], [-6.178, 10.296, 7.538], [2.059, 6.177, 7.538], [-2.059, 2.059, 7.538], [-4.118, 6.177, 7.538], [-4.118, 10.296, 7.538], [-4.118, 14.414, 7.538], [0.0, 2.059, 7.538], [-0.0, 6.177, 7.538], [-0.0, 10.296, 7.538], [-2.059, 4.118, 7.538], [-2.059, 8.237, 7.538], [-2.059, 12.355, 7.538], [-6.178, 8.237, 7.538], [2.059, 4.118, 7.538], [2.059, 8.237, 7.538], [-4.108, 4.117, 9.547], [-4.118, 8.24, 9.646], [-4.127, 12.361, 9.601], [0.009, 0.028, 9.584], [-0.001, 4.113, 9.608], [-0.018, 8.233, 9.563], [-2.105, 6.128, 9.664], [-2.149, 10.309, 9.638], [-6.218, 6.157, 9.69], [-6.142, 10.319, 9.672], [2.056, 6.067, 9.618], [-1.926, 2.182, 9.616], [-2.099, 6.118, 11.702], [-1.938, 10.274, 11.676], [-6.25, 6.179, 11.732], [-6.13, 10.349, 11.707], [1.995, 6.277, 11.652], [-2.077, 1.974, 11.675], [-4.166, 6.284, 11.766], [-4.052, 10.125, 11.786], [-4.212, 14.24, 11.808], [0.047, 1.953, 11.843], [-0.052, 6.307, 11.746], [0.045, 10.385, 11.308], [-1.782, 4.059, 11.827], [-2.006, 8.2, 11.73], [-2.227, 12.325, 11.878], [-6.184, 8.261, 11.787], [-6.418, 12.417, 11.768], [2.072, 8.238, 11.239], [3.04, 12.08, 13.715], [2.468, 9.494, 14.059], [6.047, 15.326, 14.059], [5.445, 12.781, 13.724], [1.53, 13.723, 14.103], [0.843, 11.152, 14.018], [4.373, 16.965, 14.004], [3.841, 14.539, 13.742], [-0.126, 15.242, 13.715], [-0.718, 12.835, 14.027], [2.725, 18.606, 14.085], [2.112, 16.232, 13.728], [-1.844, 16.868, 13.778], [-2.376, 14.495, 14.148], [1.158, 20.323, 13.789], [0.387, 17.845, 13.705], [4.638, 10.34, 13.782], [-4.088, 16.126, 14.005], [-0.47, 21.979, 13.766], [-1.199, 19.426, 14.029], [3.923, 13.133, 15.778], [3.321, 10.718, 15.89], [2.722, 8.186, 16.005], [6.194, 13.902, 15.912], [2.325, 14.841, 15.926], [1.664, 12.314, 15.961], [1.053, 9.822, 15.981], [4.562, 15.571, 15.933], [0.634, 16.436, 15.742], [0.018, 14.004, 15.944], [-0.586, 11.481, 15.99], [2.89, 17.213, 15.95], [-1.019, 18.048, 15.899], [-1.602, 15.669, 15.955], [-2.236, 13.091, 15.978], [1.216, 18.882, 15.884], [-2.665, 19.722, 15.88], [-3.273, 17.294, 15.89], [-3.898, 14.762, 15.958], [-0.357, 20.58, 15.877], [4.774, 14.233, 17.917], [4.157, 11.762, 17.917], [3.539, 9.291, 17.917], [2.921, 6.82, 17.917], [3.127, 15.88, 17.917], [2.51, 13.41, 17.917], [1.892, 10.939, 17.917], [1.274, 8.468, 17.917], [1.48, 17.528, 17.917], [0.862, 15.057, 17.917], [0.244, 12.586, 17.917], [-0.373, 10.115, 17.917], [-0.167, 19.175, 17.917], [-0.785, 16.704, 17.917], [-1.403, 14.233, 17.917], [-2.021, 11.762, 17.917], [-1.815, 20.822, 17.917], [-2.432, 18.352, 17.917], [-3.05, 15.88, 17.917], [-3.668, 13.41, 17.917], [2.853, 12.037, 19.919], [2.235, 9.566, 19.919], [5.736, 15.331, 19.919], [5.118, 12.86, 19.919], [1.205, 13.684, 19.919], [0.588, 11.213, 19.919], [4.088, 16.979, 19.919], [3.47, 14.508, 19.919], [-0.442, 15.331, 19.919], [-1.06, 12.86, 19.919], [2.441, 18.626, 19.919], [1.823, 16.155, 19.919], [-2.089, 16.979, 19.919], [-2.707, 14.508, 19.919], [0.794, 20.273, 19.919], [0.176, 17.802, 19.919], [4.5, 10.39, 19.919], [-4.354, 16.155, 19.919], [-0.854, 21.921, 19.919], [-1.472, 19.45, 19.919]]}, "structure_relaxed_by_DFT": {"cell_angstrom": [[4.118, 8.237, 0.0], [-8.237, 8.237, 0.0], [0.0, 0.0, 25.419]], "elements": ["Ba", "Ba", "Ba", "Ba", "Ba", "Ba", "O", "O", "O", "O", "O", "O", "Sn", "Sn", "Sn", "Sn", "Sn", "Sn", "O", "O", "O", "O", "O", "O", "O", "O", "O", "O", "O", "O", "Ba", "Ba", "Ba", "Ba", "Ba", "Ba", "O", "O", "O", "O", "O", "O", "Sn", "Sn", "Sn", "Sn", "Sn", "Sn", "O", "O", "O", "O", "O", "O", "O", "O", "O", "O", "O", "O", "Ni", "Ni", "Ni", "Ni", "Ni", "Ni", "Ni", "Ni", "Ni", "Ni", "Ni", "Ni", "Ni", "Ni", "Ni", "Ni", "Ni", "Ni", "Ni", "Ni", "Ni", "Ni", "Ni", "Ni", "Ni", "Ni", "Ni", "Ni", "Ni", "Ni", "Ni", "Ni", "Ni", "Ni", "Ni", "Ni", "Ni", "Ni", "Ni", "Ni", "Ni", "Ni", "Ni", "Ni", "Ni", "Ni", "Ni", "Ni", "Ni", "Ni", "Ni", "Ni", "Ni", "Ni", "Ni", "Ni", "Ni", "Ni", "Ni", "Ni", "Ni", "Ni", "Ni", "Ni", "Ni", "Ni", "Ni", "Ni", "Ni", "Ni", "Ni", "Ni", "Ni", "Ni", "Ni", "Ni", "Ni", "Ni", "Ni", "Ni"], "positions_angstrom": [[0.0, 12.355, 5.596], [-4.118, 8.236, 5.596], [-4.118, 12.355, 5.596], [-4.118, 16.473, 5.596], [0.0, 4.118, 5.596], [0.0, 8.236, 5.596], [-2.059, 6.178, 5.5], [-2.059, 10.296, 5.5], [-6.177, 6.178, 5.5], [-6.177, 10.296, 5.5], [2.059, 6.178, 5.5], [-2.059, 2.06, 5.5], [-2.059, 6.177, 7.538], [-2.059, 10.296, 7.538], [-6.178, 6.177, 7.538], [-6.178, 10.296, 7.538], [2.059, 6.177, 7.538], [-2.059, 2.059, 7.538], [-4.118, 6.177, 7.538], [-4.118, 10.296, 7.538], [-4.118, 14.414, 7.538], [0.0, 2.059, 7.538], [0.0, 6.177, 7.538], [0.0, 10.296, 7.538], [-2.059, 4.118, 7.538], [-2.059, 8.237, 7.538], [-2.059, 12.355, 7.538], [-6.178, 8.237, 7.538], [2.059, 4.118, 7.538], [2.059, 8.237, 7.538], [-4.106, 4.122, 9.588], [-4.116, 8.246, 9.657], [-4.124, 12.36, 9.633], [0.019, 0.026, 9.594], [-0.004, 4.113, 9.64], [-0.028, 8.221, 9.573], [-2.093, 6.139, 9.629], [-2.15, 10.313, 9.615], [-6.211, 6.156, 9.652], [-6.15, 10.33, 9.636], [2.054, 6.053, 9.598], [-1.934, 2.183, 9.594], [-2.094, 6.136, 11.669], [-1.952, 10.274, 11.658], [-6.234, 6.191, 11.698], [-6.145, 10.339, 11.668], [2.009, 6.275, 11.633], [-2.08, 1.973, 11.651], [-4.152, 6.281, 11.695], [-4.073, 10.192, 11.738], [-4.187, 14.268, 11.749], [0.039, 2.0, 11.794], [-0.046, 6.274, 11.709], [0.035, 10.343, 11.286], [-1.862, 4.072, 11.779], [-2.039, 8.205, 11.7], [-2.125, 12.343, 11.864], [-6.189, 8.269, 11.722], [-6.365, 12.409, 11.776], [2.077, 8.235, 11.196], [3.019, 12.058, 13.722], [2.444, 9.521, 14.061], [5.999, 15.336, 14.053], [5.404, 12.805, 13.755], [1.493, 13.72, 14.096], [0.797, 11.165, 14.011], [4.341, 16.984, 13.981], [3.78, 14.539, 13.765], [-0.186, 15.241, 13.72], [-0.799, 12.827, 13.964], [2.679, 18.596, 14.094], [2.076, 16.214, 13.772], [-1.872, 16.89, 13.801], [-2.422, 14.512, 14.147], [1.09, 20.304, 13.823], [0.374, 17.854, 13.719], [4.648, 10.357, 13.807], [-4.129, 16.13, 13.987], [-0.525, 21.988, 13.787], [-1.229, 19.437, 14.034], [3.928, 13.12, 15.81], [3.326, 10.707, 15.911], [2.719, 8.186, 15.998], [6.194, 13.915, 15.906], [2.321, 14.823, 15.928], [1.667, 12.311, 15.962], [1.056, 9.83, 15.987], [4.561, 15.581, 15.947], [0.638, 16.433, 15.797], [0.017, 13.972, 15.929], [-0.586, 11.487, 15.984], [2.903, 17.213, 15.963], [-1.013, 18.056, 15.907], [-1.592, 15.654, 15.96], [-2.243, 13.102, 15.983], [1.236, 18.878, 15.914], [-2.654, 19.714, 15.902], [-3.271, 17.277, 15.891], [-3.891, 14.767, 15.97], [-0.367, 20.563, 15.899], [4.806, 14.228, 17.938], [4.188, 11.756, 17.938], [3.57, 9.286, 17.938], [2.953, 6.815, 17.938], [3.159, 15.875, 17.938], [2.541, 13.404, 17.938], [1.923, 10.933, 17.938], [1.306, 8.462, 17.938], [1.511, 17.522, 17.938], [0.894, 15.051, 17.938], [0.276, 12.58, 17.938], [-0.342, 10.109, 17.938], [-0.136, 19.169, 17.938], [-0.754, 16.698, 17.938], [-1.371, 14.228, 17.938], [-1.989, 11.756, 17.938], [-1.783, 20.817, 17.938], [-2.401, 18.346, 17.938], [-3.019, 15.875, 17.938], [-3.636, 13.404, 17.938], [2.884, 12.031, 19.94], [2.266, 9.56, 19.94], [5.767, 15.326, 19.94], [5.149, 12.855, 19.94], [1.237, 13.678, 19.94], [0.619, 11.208, 19.94], [4.12, 16.973, 19.94], [3.502, 14.502, 19.94], [-0.41, 15.326, 19.94], [-1.028, 12.855, 19.94], [2.472, 18.62, 19.94], [1.855, 16.149, 19.94], [-2.058, 16.973, 19.94], [-2.676, 14.502, 19.94], [0.825, 20.268, 19.94], [0.207, 17.797, 19.94], [4.532, 10.384, 19.94], [-4.323, 16.149, 19.94], [-0.822, 21.915, 19.94], [-1.44, 19.444, 19.94]]}, "notes_on_the_results": {"warnings": ["The ceramic's top, from which the height is taken, is at its highest O, and 0.21 Å above the bare face's. Of the atoms in its outer 1 Å, 4 of 12 O have risen by 0.12 to 0.21 Å and 2 of 12 O have sunk by 0.37 to 0.46 Å. The rest have kept their heights within 0.1 Å."]}, "run_times": ["search of a film's placings with PET-MAD (140 atoms): 133 s on 16 vCPUs (AMD EPYC).", "r²SCAN+rVV10 relaxation of a slab (140 atoms): 888 s on 60 vCPUs (Intel Xeon).", "r²SCAN+rVV10 relaxation of a slab, 4 runs (60 to 80 atoms): 62 to 892 s each on 16 vCPUs (AMD EPYC, Intel Xeon).", "r²SCAN+rVV10 levels of a slab (140 atoms): 416 s on 60 vCPUs (Intel Xeon)."]}